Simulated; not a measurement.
{"formula": "Sc2(SO4)3", "space_group": "R-3c", "property": "spin–orbit splittings at the band edges", "method": {"name": "r²SCAN with spin–orbit coupling", "program": "dft", "known_error": "In our tests on 11 semiconductors with no atom heavier than tellurium, r²SCAN's split-off energies were typically 5% under the measured ones (in Carrier and Wei, arXiv:cond-mat/0403409), while its gaps are usually too narrow, and its spin splittings have had only one test against measurement (Sakano et al., arXiv:1205.3005)."}, "notes": ["The bands, and so the gap, were made self-consistent with spin–orbit coupling, with no atom moved.", "The crystal has an inversion, which with time reversal keeps every level twofold, so no band's spins are split.", "Coordinates of k are in the reciprocal axes of the conventional cell.", "The remaining notes are on the crystal's structure and ground state.", "The gap in r²SCAN is typically 20 to 30% too narrow, by our tests."], "values": {"r²SCAN_gap_without_the_coupling_eV": 5.06, "r²SCAN_gap_with_the_coupling_eV": 5.06, "valence_top_at": "Γ", "conduction_bottom_at": "near k = (0.27, 0.02, 0.19)", "valence_spin_splitting_meV": 0, "valence_spin_splitting_coefficient_α_eV_Å": 0, "conduction_spin_splitting_meV": 0, "conduction_spin_splitting_coefficient_α_eV_Å": 0}, "structure": {"cell": {"a": 8.791, "c": 22.628}, "sites": [["Sc", "12c", 0, 0, 0.1438], ["S", "18e", 0.2865, 0, 0.25], ["O", "36f", 0.0284, 0.206, 0.9084], ["O", "36f", 0.0286, 0.2055, 0.1974]], "relaxed_in": "r²SCAN", "starting_structure": "a measured one from the Crystallography Open Database"}, "ground_state": {"method": "r²SCAN", "program": "dft", "energy_above_hull_meV_per_atom": 0, "magnetic_order": "none"}, "notes_on_the_results": {"notes": ["Without the coupling, neither edge is a threefold level that lies clear of the other bands, so no split-off energy is given."]}, "run_times": {"this_property": ["r²SCAN+SOC single point with band energies (34 atoms, 25 k-points, with a search for the band edges over many further k-points): 25 s on 16 vCPUs (AMD EPYC)."]}}